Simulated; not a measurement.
{"step": "Si–H + HF → Si–F + H₂", "site": "a dangling bond on Si, backed by two Si and one O", "place": "0.7 Å into the Si from interface 2, Si(001) under SiO₂", "stack": "SiO₂ on Si(001) (model 3)", "series": ["a molecule that takes the H off one passivated site (at H111, a dangling bond on Si, backed by two Si and one O) in a stack of SiO₂ on Si(001) (model 3), by the molecule", "the step X–H + HF → X–F + H₂ (X is the site's own atom), at the dangling bonds in a stack of SiO₂ on Si(001) (model 3)", "X–H + HF → X–F + H₂ (X is the site's own atom), at the dangling bond that H111 leaves in a stack of SiO₂ on Si(001) (model 3), and in stacks of the same bonding, by the channel's share of Ge"], "model": "The clean cell has 208 atoms and is 10.9 × 10.9 Å in the plane. It repeats 18 Å of Si and 12 Å of amorphous SiO₂, with no vacuum. In the plane the Si has r²SCAN's lattice constant (a = 5.444 Å). The film is one small, fully bonded network of about 2.2 g/cm³, which stands in for the glass. The channel's atoms with one, two and three bonds to O number 2, 5 and 2 at interface 1, and 2, 5 and 0 at interface 2. The cell is one of 48 networks that were annealed by switching bonds under a model of springs, with six H atoms on chosen sorts of site. The learned potential PET-MAD relaxed the lowest, and r²SCAN chose among eight for a low energy, a clean gap, a small field in the channel and a usual density. The cell was aged until 47 anneals and pushes with PET-MAD proposed nothing that r²SCAN put 0.01 eV lower. r²SCAN then relaxed its atoms and its period. A real interface has many local structures, and this is only one. The disorder of so small a cell leaves a built-in field of about 0.5 V/nm in the film, in HSE06, which shifts its levels with depth.", "method": "Plane-wave PAW DFT in our DFT code, with waves that fade out about a cutoff of 510 eV and end at 561, the one k-point (¼, ¼, ¼) and 0.01 eV of Gaussian smearing. A model of springs sketched routes for this step, with its possible partners and the sides from which they meet. A learned potential followed those, and proposed 3 routes. The meta-GGA r²SCAN took a single point at each one's top, and relaxed the ends of each, with all atoms free in a fixed lattice. It ran a climbing-image nudged elastic band of five inner images on 1 of them. The screened hybrid HSE06 then relaxed that route's ends and band again. The values in the double range-separated hybrid HISS are single points on HSE06's structures. The values in r²SCAN+rVV10 and the GGA RPBE are single points on r²SCAN's structures. The periodic images of each stage's fitted dipole are removed by this study's own model of layered dielectrics. Every functional's start, top and end were solved with a search for lower electronic states. This is one step at one site of one model, and another mechanism can be lower. The energies have no vibrations, tunnelling or temperature.", "known_errors": "Against 10 measured activation energies of H₂'s reaction with dangling bonds and of the H's loss, with zero-point terms, HSE06 was 0.35 eV off on average (16% of their size). That missed our marks, but beat predicting no change between like cases. The others' mean misses were: HISS 0.36 eV (17%), r²SCAN 0.39 eV (18%). At the Si and Ge of a channel, its barriers counted from H₂ in the gas were on average 0.33 eV too low (21%), and its energies to free an H atom 0.48 eV too high (18%). Some of the measured barriers count from H₂ dissolved in the oxide, which could move that first error by 0.1 eV (6%) either way. Those are all in Si, SiGe, SiC or SiO₂, and no other material's, passivant's or step's energy was checked. In 162 cases drawn at random, a wider search from another seed found a top over 0.1 eV lower in r²SCAN for 11, by up to 1.05 eV (65% of its barrier). In 124 cases, VASP's r²SCAN barrier on the same structures differed by 0.01 eV on average (0.9%). A site alone was relaxed once from the clean stack's structure, with no search for lower forms. ", "notes": ["In HSE06 and r²SCAN the program warned that an end may lie above its minimum, which would make the barrier from it too low.", "In r²SCAN the path dips at least 0.05 eV under its end on that side of the top, so the barrier from that dip is higher.", "In r²SCAN another route's end, with the products placed otherwise, lies 0.63 eV under this one's, so the barrier from there is that much higher."], "conventions": "The reaction energy is the end's less the start's. Each is this route's own local minimum, with the reactants or the products side by side, and their lowest form can lie well under it. Atoms keep their numbers in the clean stack, but for added ones and the site's own H, which follow those, and z runs across the layers. Each near atom is given in one periodic image, so a bond may cross the cell's edge. An IAO charge is an atom's charge in our DFT code's intrinsic atomic orbitals.", "bonds_in_HSE06": {"broken": ["Si1–H209", "F210–H211"], "formed": ["Si1–F210", "H209–H211"]}, "barrier_eV": {"HSE06": 1.34, "HISS": 1.44, "r²SCAN": 1.22, "r²SCAN+rVV10": 1.22, "RPBE": 1.19}, "reverse_barrier_eV": {"HSE06": 1.49, "HISS": 1.66, "r²SCAN": 1.47, "r²SCAN+rVV10": 1.45, "RPBE": 1.28}, "reaction_energy_eV": {"HSE06": -0.15, "HISS": -0.22, "r²SCAN": -0.24, "r²SCAN+rVV10": -0.24, "RPBE": -0.09}, "eV over the neutral passivated site alone and HF in the gas": {"start": {"HSE06": 0.24, "HISS": 0.21, "r²SCAN": 0.0, "r²SCAN+rVV10": -0.17, "RPBE": 0.58}, "top": {"HSE06": 1.57, "HISS": 1.65, "r²SCAN": 1.22, "r²SCAN+rVV10": 1.05, "RPBE": 1.77}, "end": {"HSE06": 0.08, "HISS": -0.01, "r²SCAN": -0.24, "r²SCAN+rVV10": -0.4, "RPBE": 0.49}}, "eV over the neutral passivated site alone and H₂ in the gas": {"start": {"HSE06": 1.12, "HISS": 1.12, "r²SCAN": 1.14, "r²SCAN+rVV10": 1.03, "RPBE": 1.38}, "top": {"HSE06": 2.46, "HISS": 2.57, "r²SCAN": 2.36, "r²SCAN+rVV10": 2.25, "RPBE": 2.57}, "end": {"HSE06": 0.97, "HISS": 0.91, "r²SCAN": 0.9, "r²SCAN+rVV10": 0.8, "RPBE": 1.29}}, "reaction_energy_between_the_separated_parts_eV": {"HSE06": -0.89, "HISS": -0.92, "r²SCAN": -1.14, "r²SCAN+rVV10": -1.2, "RPBE": -0.8}, "agreement_of_the_functionals": {"spread_of_the_barrier": "0.25 eV, or 19% of HSE06's barrier", "all_give_the_reaction_energy_one_sign": true}, "paths": {"HSE06": {"distance_along_it_angstrom": [0.0, 0.48, 2.55, 3.89, 4.98, 5.82, 7.57], "uncorrected_energy_eV": [0.0, 0.04, 1.34, -0.07, -0.19, -0.16, -0.15], "lengths_angstrom": {"Si1–H209": [1.47, 1.47, 1.65, 2.35, 2.58, 2.62, 2.83], "Si1–F210": [3.12, 2.95, 2.03, 1.62, 1.61, 1.6, 1.59], "H209–H211": [2.51, 2.28, 0.96, 0.74, 0.74, 0.74, 0.73], "F210–H211": [0.94, 0.94, 1.22, 1.99, 2.16, 2.24, 2.08]}}, "r²SCAN": {"distance_along_it_angstrom": [0.0, 1.27, 2.49, 3.76, 4.96, 6.41, 7.64], "uncorrected_energy_eV": [0.0, 0.26, 1.22, -0.15, -0.29, -0.21, -0.24], "lengths_angstrom": {"Si1–H209": [1.47, 1.48, 1.65, 2.32, 2.59, 2.74, 2.83], "Si1–F210": [3.06, 2.71, 2.07, 1.63, 1.61, 1.59, 1.6], "H209–H211": [2.46, 1.82, 0.95, 0.74, 0.74, 0.73, 0.73], "F210–H211": [0.95, 0.94, 1.24, 1.99, 2.18, 2.16, 2.08]}}}, "hydrogen's_vibrations_in_r²SCAN": {"moving_atoms_with_all_others_held": ["H209", "H211"], "harmonic_modes_per_cm": {"start": [668, 672, 801, 886, 2285, 3313], "top": ["823i", 537, 1131, 1255, 1728, 2081], "end": [387, 448, 584, 606, 820, 4532]}, "zero_point_energy_to_add_eV": {"barrier": {"H": -0.117, "D": -0.083}, "reverse_barrier": {"H": -0.04, "D": -0.028}, "reaction_energy": {"H": -0.077, "D": -0.055}}}, "rates": {"about": "Estimates as (kT/h) exp(−barrier/kT), with any zero-point term above, and with no entropy or tunnelling. They are for atoms that already lie as at that end, so the supply of a reactant isn't in them. A barrier under 0.15 eV has none, nor has a path with no top between its ends, or an end that is held or that lies over a dip. The isotope ratio is from the harmonic partition functions of the modes above. An error of 0.1 eV is a factor of 18 at 125 °C, and of 6 at 400 °C.", "forward at 125 °C": {"log10_per_second": {"HSE06": -2.6, "HISS": -3.8, "r²SCAN": -1.0, "r²SCAN+rVV10": -1.0, "RPBE": -0.7}, "spread_in_decades": 3.1, "rate_over_that_with_D_for_every_moving_H": 3.1}, "forward at 400 °C": {"log10_per_second": {"HSE06": 4.0, "HISS": 3.2, "r²SCAN": 4.9, "r²SCAN+rVV10": 4.9, "RPBE": 5.1}, "spread_in_decades": 1.9, "rate_over_that_with_D_for_every_moving_H": 2.2}, "reverse at 125 °C": {"log10_per_second": {"HSE06": -5.4, "HISS": -7.6, "r²SCAN": -5.2, "r²SCAN+rVV10": -4.9, "RPBE": -2.8}, "spread_in_decades": 4.8, "rate_over_that_with_D_for_every_moving_H": 2.2}, "reverse at 400 °C": {"log10_per_second": {"HSE06": 2.3, "HISS": 1.0, "r²SCAN": 2.4, "r²SCAN+rVV10": 2.6, "RPBE": 3.9}, "spread_in_decades": 2.9, "rate_over_that_with_D_for_every_moving_H": 2.1}}, "electrons_in_HSE06": {"gap of Si, eV": 1.13, "start": {"iao_charges": {"H209": -0.12, "F210": -0.49, "H211": 0.45, "Si1": 0.71}}, "top": {"iao_charges": {"H209": -0.1, "F210": -0.55, "H211": 0.29, "Si1": 0.93}}, "end": {"iao_charges": {"H209": 0.0, "F210": -0.54, "H211": 0.0, "Si1": 1.11}}}, "ends_in_HSE06": {"start": [{"atom": "H209", "bonds_angstrom": {"Si1": 1.465}}, {"atom": "F210", "bonds_angstrom": {"H211": 0.945}}, {"atom": "H211", "bonds_angstrom": {"F210": 0.945}}, {"atom": "Si1", "bonds_angstrom": {"H209": 1.465, "O154": 1.641, "Si9": 2.348, "Si10": 2.353}, "bond_angles_degrees": [103.8, 106.8, 107.0, 107.4, 115.4, 116.7]}], "end": [{"atom": "H209", "bonds_angstrom": {"H211": 0.735}}, {"atom": "F210", "bonds_angstrom": {"Si1": 1.595}}, {"atom": "H211", "bonds_angstrom": {"H209": 0.735}}, {"atom": "Si1", "bonds_angstrom": {"F210": 1.595, "O154": 1.624, "Si9": 2.331, "Si10": 2.348}, "bond_angles_degrees": [97.6, 104.6, 108.4, 111.4, 113.7, 120.6]}]}, "near_atoms_in_HSE06_angstrom": {"start": {"H211": [0.58, -0.82, -1.53], "H209": [-0.09, 0.43, 0.54], "F210": [0.61, -1.66, -1.1], "Si1": [-0.64, -0.51, 1.52], "O178": [0.78, 0.73, -1.89], "O187": [1.94, 1.3, 0.41], "O154": [-1.54, -1.61, 0.7], "Si133": [2.22, 0.98, -1.14], "Si142": [-0.38, 1.68, -2.54], "Si129": [-2.37, -2.08, -0.61], "O202": [3.03, -0.4, -1.36], "O207": [-0.75, 2.84, -1.49], "O189": [-2.99, -0.74, -1.31], "Si10": [0.93, -1.71, 2.81], "O162": [-1.64, 0.78, -2.94], "O156": [-2.42, 2.59, 0.49], "O199": [-1.55, -2.99, -1.67], "Si9": [-1.83, 0.86, 3.01], "Si2": [2.51, 2.42, 1.48], "H113": [0.12, -2.29, -3.47], "O161": [2.8, -2.61, 0.21], "Si136": [-3.16, 0.33, -2.51], "Si139": [-1.83, 3.63, -0.58], "Si120": [3.79, -1.66, -0.64], "Si4": [2.07, -3.31, 1.5], "Si6": [-3.34, 2.05, 1.72], "Si112": [-0.43, -3.44, -2.76], "O184": [-4.45, 0.99, 1.13], "O165": [-3.95, 1.72, -2.18], "O151": [0.76, -4.4, -2.15], "Si5": [5.38, -0.16, 1.64]}, "top, those over 0.1 Å from the start": {"H211": [0.0, 0.0, 0.0], "H209": [-0.52, 0.64, 0.48], "F210": [0.53, -1.1, -0.07], "Si1": [-0.63, -0.62, 1.53], "O154": [-1.76, -1.54, 0.83], "Si133": [2.15, 0.91, -1.17], "O202": [2.96, -0.47, -1.38], "O199": [-1.38, -2.88, -1.53], "H113": [0.37, -2.15, -3.19], "Si112": [-0.31, -3.34, -2.67]}, "end, those over 0.1 Å from the start": {"H211": [-1.92, 0.98, -0.17], "H209": [-2.57, 0.65, -0.12], "F210": [-0.05, 0.64, 0.7], "Si1": [-0.68, -0.49, 1.63], "O187": [2.25, 1.16, 0.39], "O154": [-1.43, -1.5, 0.61], "Si133": [2.3, 0.91, -1.21], "Si129": [-2.28, -2.1, -0.64], "O202": [3.06, -0.48, -1.51], "O207": [-0.8, 2.73, -1.35], "O189": [-3.03, -0.92, -1.47], "O156": [-2.56, 2.99, 0.66], "O199": [-1.29, -2.95, -1.59], "Si2": [2.59, 2.37, 1.44], "H113": [0.42, -2.23, -3.29], "O161": [2.73, -2.55, 0.16], "Si6": [-3.41, 2.16, 1.77], "Si112": [-0.25, -3.41, -2.74], "O151": [0.87, -4.45, -2.15]}}, "run_times": ["r²SCAN relaxation in our DFT code (208 atoms): 37 s on 16 vCPUs (AMD EPYC).", "r²SCAN single point with a search for lower states in our DFT code, 5 runs (208 to 210 atoms): 67 to 174 s each on 16 vCPUs (AMD EPYC, Intel Xeon).", "sketches of the reaction's routes from a model of springs: 4 s on 2 vCPUs (AMD EPYC).", "searches for saddles and their ends with a learned potential, and not DFT (210 atoms): 66 s on one shared H100.", "r²SCAN single point in our DFT code, 3 runs (210 atoms): 27 to 56 s each on 16 vCPUs (AMD EPYC, Intel Xeon, Intel Xeon 6975P-C).", "r²SCAN relaxation of a reaction's end in our DFT code, 7 runs (208 to 210 atoms): 61 to 233 s each on 16 vCPUs (AMD EPYC, Intel Xeon).", "r²SCAN elastic band in our DFT code (210 atoms): 672 s on 16 vCPUs (Intel Xeon).", "HSE06 relaxation in our DFT code (208 atoms): 17 s on one H200.", "HSE06 single point with a search for lower states in our DFT code (208 atoms): 27 s on one H200.", "HSE06 relaxation of a reaction's end in our DFT code (210 atoms): 485 s on 16 vCPUs (Intel Xeon Platinum 8375C).", "HSE06 relaxation of a reaction's end in our DFT code, 2 runs (208 to 210 atoms): 14 s each on one H100.", "HSE06 elastic band in our DFT code (210 atoms): 81 s on one H100.", "HSE06 single point with a search for lower states in our DFT code, 4 runs (208 to 210 atoms): 27 to 28 s each on one H100.", "HISS single point with a search for lower states in our DFT code, 4 runs (208 to 210 atoms): 41 s each on one H100.", "HISS single point with a search for lower states in our DFT code (208 atoms): 50 s on one H200.", "RPBE single point with a search for lower states in our DFT code, 5 runs (208 to 210 atoms): 53 to 99 s each on 16 vCPUs (AMD EPYC, Intel Xeon, Intel Xeon 6975P-C).", "r²SCAN+rVV10 single point with a search for lower states in our DFT code, 5 runs (208 to 210 atoms): 61 to 259 s each on 16 vCPUs (AMD EPYC, Intel Xeon, Intel Xeon Platinum 8488C).", "r²SCAN displacements of hydrogen in our DFT code, 3 runs (210 atoms): 145 to 353 s each on 16 vCPUs (AMD EPYC, Intel Xeon)."]}